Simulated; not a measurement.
{"formula": "Ce11O20", "space_group": "P-1", "property": "relaxed structure and formation energy", "method": {"name": "r²SCAN+U (U = 1 eV on Ce)", "program": "dft", "known_error": "On oxides and halides of Ce and uranium in our tests, it missed measured formation enthalpies by 0.04 eV per atom on average."}, "notes": ["A learned potential took the relaxation's first steps, and DFT finished it. No distortion of lower symmetry was looked for, except any that an order of spins or orbitals brings, so the crystal may be unstable against one.", "The hull is built from a list of measured and predicted phases of these elements, in the same method. Most of those were relaxed by a learned potential and then loosely by DFT, which in a few left the potential's cell as it was.", "The energies of the metals with a U, and of O₂, F₂ and Cl₂, each have a shift that is fitted to measured formation enthalpies.", "The states at the Fermi level are averaged over about 0.1 eV.", "A label such as Ce1 counts that element's sites, in the structure's order.", "The formation energy is relative to Ce's fitted energy and O₂'s fitted energy.", "Our list of phases has no other structure of this formula, so none was compared.", "The electrons with a U may settle in several states, and this is the lowest that a search found in this cell. The moment on Ce is the spin alone, without the orbital moment, which opposes the spin and is usually larger.", "r²SCAN+U can choose the wrong magnetic order, or give one to a crystal that really has none."], "caution": "Some of these results are doubtful; see the notes after them.", "structure": {"cell": {"a": 6.729, "b": 6.775, "c": 10.276, "alpha": 96.04, "beta": 89.91, "gamma": 99.73}, "sites": [["Ce", "1a", 0, 0, 0], ["Ce", "2i", 0.1181, 0.5534, 0.1732], ["Ce", "2i", 0.1782, 0.1025, 0.3648], ["Ce", "2i", 0.2723, 0.6403, 0.5253], ["Ce", "2i", 0.3586, 0.1443, 0.7236], ["Ce", "2i", 0.472, 0.7363, 0.9181], ["O", "2i", 0.0471, 0.4291, 0.3714], ["O", "2i", 0.041, 0.1611, 0.7979], ["O", "2i", 0.1424, 0.6579, 0.9595], ["O", "2i", 0.1575, 0.9456, 0.5653], ["O", "2i", 0.2046, 0.2239, 0.1516], ["O", "2i", 0.3127, 0.7996, 0.3341], ["O", "2i", 0.3479, 0.0362, 0.9283], ["O", "2i", 0.3656, 0.3295, 0.5441], ["O", "2i", 0.4568, 0.8174, 0.7043], ["O", "2i", 0.4725, 0.5888, 0.127]], "relaxed_in": "r²SCAN+U (U = 1 eV on Ce)", "before_relaxation": {"source": "a measured one from the Crystallography Open Database", "space_group": "P-1", "cell": {"a": 6.732, "b": 6.757, "c": 10.26, "alpha": 96.22, "beta": 90.04, "gamma": 99.8}, "sites": [["Ce", "1a", 0, 0, 0], ["Ce", "2i", 0.1168, 0.5547, 0.1743], ["Ce", "2i", 0.1782, 0.1017, 0.3629], ["Ce", "2i", 0.2718, 0.6402, 0.5252], ["Ce", "2i", 0.3567, 0.1433, 0.7243], ["Ce", "2i", 0.4723, 0.7335, 0.918], ["O", "2i", 0.0387, 0.4425, 0.371], ["O", "2i", 0.0473, 0.1704, 0.7962], ["O", "2i", 0.1473, 0.6514, 0.9581], ["O", "2i", 0.1651, 0.9388, 0.565], ["O", "2i", 0.2114, 0.2364, 0.1508], ["O", "2i", 0.3178, 0.7925, 0.334], ["O", "2i", 0.3535, 0.0352, 0.9274], ["O", "2i", 0.3654, 0.3391, 0.5488], ["O", "2i", 0.4494, 0.8095, 0.7044], ["O", "2i", 0.4762, 0.5918, 0.1255]]}}, "values": {"formation_energy_eV_per_atom": -3.804, "energy_above_hull_meV_per_atom": 0, "band_gap_eV": 0.0, "states_at_fermi_level_per_eV_per_atom": 0.88, "unenhanced_sommerfeld_coefficient_mJ_per_K2_per_mol_of_atoms": 2.07, "density_g_per_cm3": 6.73, "volume_Å3_per_atom": 14.81, "magnetic_order": "ferromagnetic", "kind_of_order_is_decided_in_this_method": false, "net_moment_μB_per_formula_unit": 4.0, "dimensions_of_bonding": 3, "is_polar": false, "nearest_neighbours_Å": {"Ce–O": 2.24}, "neighbours": {"Ce1 and Ce3": "8 O at 2.33 to 2.65 Å [CeO₈ cube]", "Ce2 and Ce4": "7 O at 2.30 to 2.52 Å", "Ce5 and Ce6": "7 O at 2.24 to 2.46 Å", "O1, O2, O3, O8 and O9": "4 Ce at 2.24 to 2.65 Å", "O4, O5, O6 and O7": "4 Ce at 2.27 to 2.43 Å", "O10": "4 Ce at 2.30 to 2.46 Å"}, "shortest_distances_of_other_pairs_Å": {"Ce–Ce": 3.71}, "lowest_mixture_of_other_formulas": [{"formula": "Ce5O9", "space_group": "P-1", "share_of_atoms": 0.677, "formation_energy_eV_per_atom": -3.804, "structure_is_from": "the Materials Project"}, {"formula": "Ce7O13", "space_group": "R3", "share_of_atoms": 0.323, "formation_energy_eV_per_atom": -3.794, "structure_is_from": "our own calculations"}], "energy_above_that_mixture_meV_per_atom": -3}, "measured": ["Measured at an unlisted temperature: a = 6.732 Å, b = 6.757 Å, c = 10.260 Å, α = 96.22°, β = 90.04° and γ = 99.80° (Kümmerle and Heger, Journal of Solid State Chemistry 147, 485, 1999; COD 1521460). The relaxed volume is 0.4% larger. In the measured cell, the relaxed fractional coordinates put every atom within 0.12 Å of its measured place.", "Measured: volume 14.75 Å³/atom (diffraction)."], "notes_on_the_results": {"notes": ["One compound that might be among its lowest competing phases, Ce₁₆O₂₇ (from the Materials Project, space group P1, with 86 atoms in its primitive cell), went uncalculated, so the energy above the hull may be too low.", "Through their 8 O, Ce1 and Ce3 each share edges with 12 Ce. Through their 7 O, Ce2 and Ce4 to Ce6 each share edges with 9 Ce, and corners with 3 Ce.", "The relaxed crystal is itself among the listed phases, one from the Materials Project, and the Materials Project or the COD lists a sample in its space group.", "The magnetic order is undecided, since the lowest states are too close to rank with confidence.", "Occupations of the f shells' natural orbitals, out of 1 for each spin, with U = 1 eV on Ce: Ce1, majority 0.65, 0.08, 0.04, 0.02 × 3, 0.01 and minority 0.07, 0.03, 0.02 × 3, 0.01 × 2; Ce2, majority 0.54, 0.08, 0.05, 0.04, 0.02 × 3 and minority 0.07, 0.04, 0.03, 0.02 × 3, 0.01; Ce3, majority 0.63, 0.08, 0.03, 0.02 × 4 and minority 0.07, 0.02 × 6; Ce4, majority 0.45, 0.09, 0.05, 0.04, 0.03, 0.02 × 2 and minority 0.08, 0.04, 0.03 × 2, 0.02 × 2, 0.01. Other sites are left out.", "Any gap is under 0.05 eV. Its Fermi level lies about 0.2 eV above a gap of about 2.2 eV, with 4 electrons between them for every 31 atoms.", "The crystal comes out as a metal with its U, which suits insulators: a U favours moments, and an order of charges or orbitals that would open a gap can be missed."]}, "run_times": {"relaxation_and_ground_state": ["The learned potential PET-MAD, first guess at the structure, which DFT may not use (31 atoms): 15 s on 4 vCPUs (AMD EPYC).", "r²SCAN+U single point, with its SCF unconverged, 33 runs (spin-polarised): from 2.5 min (31 atoms, 24 k-points) to 36 min (31 atoms, 64 k-points, light settings) on 16 vCPUs, summing to 8.1 h.", "r²SCAN+U single point, with its SCF unconverged, 4 runs (spin-polarised): from 11 min (31 atoms, 216 k-points) to 55 min (62 atoms, 108 k-points) on 32 vCPUs, summing to 1.9 h.", "r²SCAN+U single point, 20 runs: from 81 s (31 atoms, 12 k-points, spin-polarised, light settings) to 57 min (31 atoms, 64 k-points, spin-polarised, light settings) on 16 vCPUs (AMD EPYC), summing to 7.3 h.", "r²SCAN+U single point, 32 runs (spin-polarised): from 14 min (31 atoms, 64 k-points, light settings) to 4.2 h (62 atoms, 108 k-points) on 32 vCPUs, summing to 40 h.", "r²SCAN+U search for the lowest filling of the orbitals (31 atoms, 8 k-points, spin-polarised, light settings): 7.5 min on 16 vCPUs (AMD EPYC).", "r²SCAN+U search for the lowest filling of the orbitals (31 atoms, 8 k-points, spin-polarised, light settings): 23 min on 4 vCPUs (AMD EPYC).", "r²SCAN+U relaxation, with its SCF unconverged (31 atoms, 90 k-points, spin-polarised, 4 steps): 26 min on 16 vCPUs (AMD EPYC).", "r²SCAN+U relaxation (31 atoms, 90 k-points, spin-polarised, 10 steps): 1.9 h on 32 vCPUs (AMD EPYC).", "r²SCAN+U single point, out of memory (62 atoms, 108 k-points, spin-polarised): 5 s on 32 vCPUs (AMD EPYC).", "r²SCAN+U single point with band energies, 4 runs (31 atoms, 216 k-points, spin-polarised): from 29 min (bands at 106 k-points) to 48 min (bands at 137 k-points) on 16 vCPUs (AMD EPYC), summing to 2.4 h.", "Together these used 1686 vCPU-hours."]}}